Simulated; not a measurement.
{"formula": "MgGaVO4", "space_group": "P4_122", "property": "magnetic ground state among collinear orders", "method": {"name": "r²SCAN+U (U = 1 eV on V)", "program": "dft", "known_error": "On oxides and halides with a U in our tests, it told rightly whether a magnet has a net moment or is an antiferromagnet in 158 of 184, missed measured ordered moments by 0.3 μB on average, and gave an order to 10 of 11 that really have none. Its competing phases and elements may have used any of our builds. Put on one zero, their energies agreed within 0.13 meV per atom in nine of ten, but about one magnetic run in fifty ended in another state."}, "notes": ["The moments are spins alone, and a site's is that within a sphere whose radius is about 0.4 of its atom's shortest bond.", "In our tests on oxides, the gap in r²SCAN with a U missed measured ones by 0.5 eV on average, and was about as often too wide as too narrow."], "caution": "Some of these results are doubtful; see the notes after them.", "structure": {"cell": {"a": 5.863, "c": 8.391}, "sites": [["Mg", "4a", 0, 0.2485, 0], ["Ga", "4c", 0.2486, 0.2486, 0.375], ["V", "4b", 0.5, 0.2501, 0], ["O", "8d", 0.0127, 0.2567, 0.7522], ["O", "8d", 0.2555, 0.4904, 0.9956]], "relaxed_in": "r²SCAN+U (U = 1 eV on V)", "starting_structure": "a calculated one from the Open Quantum Materials Database"}, "values": {"magnetic_order": "antiferromagnetic", "kind_of_order_is_decided_in_this_method": true, "net_moment_μB_per_formula_unit": 0.0, "site_moments_μB": {"V": [1.51, -1.51]}, "list_of_orders": [{"order": "the ground state's order (spins opposed in all of the V–V pairs at 2.98 Å, all at 5.07 Å and none at 5.09 Å)", "energy_meV_per_magnetic_atom": -46}, {"order": "spins opposed in all of the V–V pairs at 2.98 Å, none at 5.07 Å and all at 5.09 Å", "energy_meV_per_magnetic_atom": -46}, {"order": "spins opposed in half of the V–V pairs at 2.98 Å, half at 5.07 Å and all at 5.09 Å", "energy_meV_per_magnetic_atom": -24}, {"order": "spins opposed in half of the V–V pairs at 2.98 Å, half at 5.07 Å and half at 5.09 Å", "energy_meV_per_magnetic_atom": -24}, {"order": "parallel spins", "energy_meV_per_magnetic_atom": 0}]}, "ground_state": {"method": "r²SCAN+U", "program": "dft", "energy_above_hull_meV_per_atom": 0}, "notes_on_the_results": {"notes": ["By their coarse meshes of k-points, the list's energies can be several meV off.", "Spins are opposed in all of the V–V pairs at 2.95 Å. The spins form alternating (001) layers, 2.1 Å apart.", "This is the lowest state found from eight collinear starts. The list's distances and energies, per V, are from rougher runs with fewer k-points, on the structure relaxed from parallel spins. With the two compared states relaxed and with the full k-points, this state lies 53 meV per V below parallel spins. The list leaves out further states, from −24 up.", "The electrons with a U may settle in several states, and this is the lowest that a search found in this cell. A run that starts from free atoms' orbitals, with high parallel spins, ends instead in another insulating state. That lies 8 meV per atom above the lowest state that a search of the orbitals finds, with both on a starting guess that a learned potential had relaxed and DFT hadn't."]}}